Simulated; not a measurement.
{"formula": "Ba3Au2Zn4", "space_group": "C2/m", "property": "Bader charges", "method": {"name": "r²SCAN, with Bader's analysis of the density", "program": "our DFT code", "known_error": "In our tests on over 100 crystals, our DFT code's and VASP's mean charges of an element differed by 0.01 e in the median, and by about 0.3 e at most, in perchlorates, where our DFT code's match a calculation with all the electrons."}, "notes": ["Sites are numbered by element in the order of the structure's list, and are given only where an element's atoms differ by 0.05 e or more.", "A Bader charge is not an oxidation state: in a salt it's usually smaller, and in an alloy it also counts how the atoms share the space.", "Our own script averages the atoms' charges, and gives any maximum of the density on a bond between two like atoms of a non-metal or metalloid to those atoms.", "Electrons between the atoms, as in an electride, count as an atom's unless the density has a maximum there.", "The values leave out spin–orbit coupling."], "values": {"mean_charges_e": {"Ba": 1.23, "Au": -1.18, "Zn": -0.33}, "charges_of_unlike_sites_e": {"Zn1": -0.25, "Zn2": -0.41}, "mean_basin_volumes_Å3": {"Ba": 28.7, "Au": 33.6, "Zn": 24.6}}, "structure": {"cell": {"a": 12.127, "b": 4.627, "c": 9.162, "beta": 101.49}, "sites": [["Ba", "2a", 0, 0, 0], ["Ba", "4i", 0.331, 0, 0.3358], ["Au", "4i", 0.3891, 0, 0.7237], ["Zn", "4i", 0.0522, 0, 0.3865], ["Zn", "4i", 0.2746, 0, 0.946]], "relaxed_in": "r²SCAN", "starting_structure": "a calculated one from the Alexandria database"}, "ground_state": {"method": "r²SCAN", "program": "our DFT code", "energy_above_hull_meV_per_atom": 31, "magnetic_order": "none"}, "run_times": {"this_property": ["Our DFT code, r²SCAN single point with Bader charges (9 atoms, 384 k-points): 13 s on 16 vCPUs (AMD EPYC)."]}}